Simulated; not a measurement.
{"formula": "NaMnO4", "space_group": "P2_1/c", "property": "effective masses", "method": {"name": "r²SCAN without spin–orbit coupling or phonons, as the bare bands' conductivity masses, averaged over each edge's carriers at 300 K", "program": "The DFT code and BoltzTraP2 26.3.1"}, "notes": ["A carrier's mass is the harmonic mean over directions.", "The distance to the next band is the least at one k-point, among the states within 0.1 eV of the edge.", "Coordinates of k are in the reciprocal axes of the conventional cell.", "The remaining notes are on the crystal's structure and ground state.", "The gap in r²SCAN is typically 20 to 30% too narrow, by our tests."], "caution": "Some of these results are doubtful; see the notes after them.", "structure": {"cell": {"a": 5.683, "b": 8.348, "c": 8.902, "beta": 127.5}, "sites": [["Na", "4e", 0.0961, 0.0357, 0.3437], ["Mn", "4e", 0.4035, 0.6874, 0.6588], ["O", "4e", 0.2107, 0.6517, 0.0914], ["O", "4e", 0.2411, 0.5613, 0.4909], ["O", "4e", 0.2764, 0.2246, 0.7843], ["O", "4e", 0.4373, 0.6159, 0.8379]], "relaxed_in": "r²SCAN", "starting_structure": "a calculated one from the Materials Cloud three-dimensional crystals database, as copied in the data set Massive Atomic Diversity"}, "values": {"electron_mass_mₑ": 5.5, "electron_masses_by_direction_mₑ": {"at 14° from the normal to the bc plane": 4.4, "at 14° from c": 5.2, "along b": 8.2}, "electron_density_of_states_mass_mₑ": 5.1, "effective_density_of_conduction_states_at_300_K_per_cm3": 2.9e+20, "conduction_bottom_at": "zone-boundary point k = (0.5, 0, 0)", "distance_to_the_next_conduction_band_eV": 0.0, "hole_mass_mₑ": 14, "hole_masses_by_direction_mₑ": {"at 11° from the normal to the ab plane": 6.8, "at 11° from a": 25, "along b": 34}, "hole_density_of_states_mass_mₑ": 15, "effective_density_of_valence_states_at_300_K_per_cm3": 1.5e+21, "valence_top_at": "zone-boundary point k = (0.5, 0, 0)", "distance_to_the_next_valence_band_eV": 0.0}, "ground_state": {"method": "r²SCAN", "program": "dft", "energy_above_hull_meV_per_atom": 62, "magnetic_order": "none"}, "notes_on_the_results": {"on_the_method": {"known_error": "We have no test on bands as narrow as its electrons' and holes', whose masses depend strongly on the functional, and whose real carriers often hop as small polarons."}}, "run_times": {"this_property": ["r²SCAN single point with band energies, 5 runs (24 atoms, 36 k-points): from 8 s (bands at 53 k-points) to 28 s (bands at 320 k-points) on 16 vCPUs (AMD EPYC), summing to 99 s.", "BoltzTraP2, band interpolation and Boltzmann transport (24 atoms, 20 bands, 503 irreducible k-points): 11 s on 4 vCPUs (AMD EPYC).", "Together these used 27 vCPU-minutes."]}}